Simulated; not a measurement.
{"formula": "As2O3", "space_group": "P2_1/c", "property": "the band gap as a Kohn–Sham gap plus an explicit derivative discontinuity", "method": {"name": "the GLLB-SC potential, starting from the crystal as relaxed in r²SCAN+rVV10", "program": "GPAW 26.7.0", "run_in": "GLLB-SC", "in_general": "Kuisma and colleagues' potential (2010) models exact exchange, and jumps when an electron is added. It runs self-consistently on the ground state's structure, in any antiferromagnetic order, without spin–orbit coupling. Against measured gaps (Tran and Blaha's list, 2017), at measured cells, ours err by 0.35 eV without bias for 29 common s–p semiconductors. They average 0.8 eV too high for 19 wide-gap insulators, and 0.9 too low for four copper(I) compounds. GPAW gives the levels and the discontinuity, and our own scripts find the band edges. Any check in JDFTx uses pseudopotentials from an atomic solver of our own, since it can't read GPAW's files."}, "structure": {"cell": {"a": 4.525, "b": 12.846, "c": 6.68, "beta": 127.92}, "sites": [["As", "4e", 0.1551, 0.1481, 0.1493], ["As", "4e", 0.2852, 0.099, 0.7412], ["O", "4e", -0.0005, 0.5998, 0.6564], ["O", "4e", 0.1408, 0.2177, 0.5678], ["O", "4e", 0.313, 0.6399, 0.4491]], "relaxed_in": "r²SCAN+rVV10", "starting_structure": "a measured one from the Crystallography Open Database"}, "values": {"band_gap_in_GLLB-SC_in_eV": 5.99, "excess_of_the_least_direct_gap_over_the_band_gap_in_GLLB-SC_in_eV": 0.19}, "notes_on_the_results": {"notes": ["Band gap in GLLB-SC, by GPAW, on the structure that r²SCAN+rVV10 gave: 5.99 eV, indirect, from a point near k = (0.09, 0, 0.08) to a point near k = (0.41, 0, −0.66). The least direct gap is 6.18 eV, at a point near k = (0.36, 0, −0.61). Here k is in the reciprocal axes of the conventional cell.", "The Kohn–Sham levels lie 4.33 eV apart, and the derivative discontinuity raises the empty ones by 1.66 eV.", "Band gap in r²SCAN+rVV10 itself, by our DFT code in the ground state: 4.20 eV, indirect, from a point near k = (0.09, 0.06, 0.02) to a point near k = (0.37, 0, −0.62)."]}, "run_times": {"this_calculation": ["GPAW, GLLB-SC ground state and band-edge search (20 atoms, 30 k-points): 7.9 min on 16 vCPUs (AMD EPYC)."]}}